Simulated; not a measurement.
{"title": "The resistivity that Mo's own point defects add", "method": "Plane-wave PAW DFT, at 570 eV with a Fermi–Dirac smearing of 0.1 eV. In a small cell of 64 sites, r²SCAN relaxed each defect from one or more shaken starts with no symmetry, and the lowest end was searched for lower electronic and magnetic states in each functional but LAK, which is run without spin, and only where r²SCAN finds no moment. A moment that gains under 0.01 eV is dropped. That form, and up to two within 0.2 eV of it, were then relaxed with their symmetry held in a large cell of 216 sites at the crystal's own lattice, which chose between them. The resistivity is that of a lone defect in the infinite metal, to all orders in the large cell's self-consistent potential (on 4×4×4 k-points), and is averaged over its equivalent sites and orientations. One at.% is one defect for each 100 of the crystal's atoms. PBEsol, RPBE and LAK take the same structure, scaled to their own volume of the crystal. It's the cold, dilute limit, with no phonons, clusters or Kondo effect, and with no spin–orbit coupling unless that is named.", "our tests": "In our r²SCAN tests on about ten symmetric defects in six good metals, a denser mesh or a smearing of 0.04 eV changed the resistivity by at most 2%, and a cell of half the size by at most 4% (or 5% for one very weak scatterer). On 28 impurities' places, about twice as many fresh starts of the same kinds found nothing lower by more than about 0.01 eV, but other kinds of start often did. The functionals' spread is no bound on the error.", "lab check": "This method passed its lab check on elemental metals. The main method differed from the measured residual resistivities of 67 solutes and vacancies, in 12 elemental metals, by 30% on average, where our limit for passing is 35%. The 6 vacancies were off by a factor of 1.6 on average (5 too high), and the 12 solutes in cobalt by a factor of 1.6 on average (11 too low). The worst was a magnetic solute, too low by a factor of 4.9 in r²SCAN, but within a quarter in three other functionals. The main method differed from 6 less certain values, among them Ru's only two, by a factor of 2.3 on average. We found no measurement for Rh, Ir or a compound.", "host": {"formula": "Mo", "structure": "bcc", "space group": "Im-3m (229)", "a, b and c in r²SCAN, Å": [3.151, 3.151, 3.151]}, "defects": [{"defect": "a vacancy on the Mo site", "the added resistivity in the dilute limit, in µΩ·cm per at.%, as a mean over directions": {"r²SCAN": 5.91, "PBEsol": 5.06, "RPBE": 5.63, "LAK": 7.58}, "the methods' range, as % of their mean": 42, "that resistivity from the small cell, in r²SCAN": {"relaxed": 5.73, "with the host's atoms left on their sites": 5.83}, "the relaxed defect, in r²SCAN": {"nearest atoms' distances from the empty site, Å (and those of their sites in the perfect crystal)": ["8 Mo at 2.71 (2.73)", "6 Mo at 3.11 (3.15)"], "largest move of a host atom, Å": 0.04, "swelling of the crystal at a fixed number of sites, Å³, from the stress": -6.3}, "search": {"starts": 1}}], "series": ["The resistivity of vacancies in conductors for wiring"], "structures, in r²SCAN": {"crystal": {"primitive vectors, Å": [[-1.5755, 1.5755, 1.5755], [1.5755, -1.5755, 1.5755], [1.5755, 1.5755, -1.5755]], "atoms, Å": ["Mo 0 0 0"], "supercell, in primitive vectors": [[6, 0, 0], [0, 6, 0], [0, 0, 6]]}, "a vacancy on the Mo site": {"place in the crystal, Å": [0.0, 0.0, 0.0], "nearest atoms, from there": ["Mo 1.566 1.566 -1.566", "Mo -1.566 -1.566 1.566", "Mo 1.566 -1.566 1.566", "Mo -1.566 1.566 -1.566", "Mo -1.566 1.566 1.566", "Mo 1.566 1.566 1.566", "Mo 1.566 -1.566 -1.566", "Mo -1.566 -1.566 -1.566", "Mo 3.113 0 0", "Mo -3.113 0 0", "Mo 0 3.113 0", "Mo 0 0 3.113", "Mo 0 -3.113 0", "Mo 0 0 -3.113", "Mo 0 -3.146 3.146", "Mo 0 3.146 -3.146", "Mo -3.146 0 3.146", "Mo 3.146 3.146 0", "Mo 3.146 0 3.146", "Mo -3.146 3.146 0", "Mo 0 3.146 3.146", "Mo 0 -3.146 -3.146", "Mo 3.146 0 -3.146", "Mo 3.146 -3.146 0", "Mo -3.146 0 -3.146", "Mo -3.146 -3.146 0"]}}, "run_times": ["r²SCAN relaxation of the perfect crystal (1 atoms): 5 s on 8 vCPUs (AMD EPYC).", "r²SCAN relaxations from several starts, without symmetry, in the DFT code (63 atoms): 532 s on 16 vCPUs (AMD EPYC).", "r²SCAN search for lower electronic states in the DFT code (63 atoms): 545 s on 16 vCPUs (AMD EPYC).", "PBEsol stresses of the perfect crystal, for its volume, in the DFT code (1 atoms): 10 s on 8 vCPUs (AMD EPYC).", "PBEsol search for lower electronic states in the DFT code (63 atoms): 121 s on 16 vCPUs (AMD EPYC).", "RPBE stresses of the perfect crystal, for its volume, in the DFT code (1 atoms): 6 s on 8 vCPUs (AMD EPYC).", "RPBE search for lower electronic states in the DFT code (63 atoms): 179 s on 16 vCPUs (AMD EPYC).", "r²SCAN relaxation (215 atoms): 110 s on 16 vCPUs (AMD EPYC).", "r²SCAN residual resistivity in the DFT code, 3 runs (63 to 215 atoms): 36 to 351 s each on 16 vCPUs (AMD EPYC).", "PBEsol residual resistivity in the DFT code (215 atoms): 298 s on 16 vCPUs (AMD EPYC).", "RPBE residual resistivity in the DFT code (215 atoms): 283 s on 16 vCPUs (AMD EPYC).", "LAK stresses of the perfect crystal, for its volume, in the DFT code (1 atoms): 7 s on 8 vCPUs (AMD EPYC).", "LAK residual resistivity in the DFT code (215 atoms): 317 s on 16 vCPUs (AMD EPYC).", "r²SCAN single point on the perfect supercell in the DFT code, 2 runs (64 to 216 atoms): 11 to 58 s each on 16 vCPUs (AMD EPYC).", "PBEsol single point on the perfect supercell in the DFT code (216 atoms): 51 s on 16 vCPUs (AMD EPYC).", "RPBE single point on the perfect supercell in the DFT code (216 atoms): 58 s on 16 vCPUs (AMD EPYC).", "r²SCAN stresses of the perfect crystal, for its volume, in the DFT code (1 atoms): 6 s on 8 vCPUs (AMD EPYC)."]}